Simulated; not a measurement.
{"formula": "Hf2Pd2AlBi", "space_group": "I-42d", "property": "orbital make-up of the electronic states", "method": {"name": "r²SCAN, with Löwdin's projections of the states", "program": "our DFT code", "known_error": "In our tests on 61 crystals, our DFT code and VASP agreed within 0.05 eV on a centre and 1 point on a share nine times in ten, but another choice of orbitals often changes a share by 10 to 60% of itself, and typically moves a centre by 0.1 eV, or by 0.3 for an early metal's d and 0.7 for a metal's p."}, "notes": ["Our DFT code projects the states on free atoms' orbitals, made orthogonal by Löwdin's method, and our own script averages over energy, so counts and shares are approximate.", "A shell's centre is the mean energy of the middle 80% of its filled states, over all its element's atoms, and its marks are the means around their 10% and 90% points. Its count includes its share of the bonds, so a formally empty shell has one too.", "Energies are from the valence-band top, and states are counted down to −12 eV, or −17 for Hf 5d, Al 3p, Bi 6s and Bi 6p. A shell may have gaps between its marks, so its centre is a mean and needn't be a level. Weight in a distant band can pull a mark far out, and the centre too.", "The shares of the highest filled and the lowest empty state are means over any states that are degenerate with them. Those within 0.3 eV can differ, since a flatter band nearby can outweigh that state.", "The rest of the states lies in shells that aren't named, such as most elements' outer s, or in no orbital, as between the atoms. Most metals' empty p shells aren't projected on, so their neighbours' counts and shares take in part of that weight.", "These states are calculated without spin–orbit coupling, which would split Bi 6p and Hf 5d.", "The remaining notes are on the crystal's structure and ground state.", "Without spin–orbit coupling, the gap in r²SCAN of a compound of Pb, Bi or Po can be far wider than the real one, as it is in PbTe and Bi₂Te₃."], "structure": {"cell": {"a": 6.312, "c": 12.596}, "sites": [["Hf", "8c", 0, 0, 0.2441], ["Pd", "8d", 0.2341, 0.25, 0.125], ["Al", "4a", 0, 0, 0], ["Bi", "4b", 0, 0, 0.5]], "relaxed_in": "r²SCAN", "starting_structure": "a calculated one from the Open Quantum Materials Database"}, "values": {"filled_shells": {"Hf 5d": {"electrons_per_atom": 2.9, "centre_eV": -2.28, "lower_mark_eV": -5.5, "upper_mark_eV": -0.4}, "Pd 4d": {"electrons_per_atom": 9.1, "centre_eV": -4.14, "lower_mark_eV": -5.2, "upper_mark_eV": -3.0}, "Al 3p": {"electrons_per_atom": 2.5, "centre_eV": -2.07, "lower_mark_eV": -5.0, "upper_mark_eV": -0.4}, "Bi 6s": {"electrons_per_atom": 1.6, "centre_eV": -11.76, "lower_mark_eV": -12.2, "upper_mark_eV": -6.8}, "Bi 6p": {"electrons_per_atom": 3.6, "centre_eV": -3.43, "lower_mark_eV": -5.6, "upper_mark_eV": -1.1}}, "shares_within_0.3_eV_of_the_valence_band_top_percent": {"Hf 5d": 71, "Al 3p": 16, "Bi 6p": 3, "Pd 4d": 3, "the rest": 6}, "shares_within_0.3_eV_of_the_conduction_band_bottom_percent": {"Hf 5d": 56, "Pd 4d": 19, "Al 3p": 13, "Bi 6p": 6, "Bi 6s": 1, "the rest": 6}, "shares_of_the_highest_filled_state_percent": {"Hf 5d": 89, "Al 3p": 3, "Bi 6p": 2, "Pd 4d": 1, "the rest": 6}, "shares_of_the_lowest_empty_state_percent": {"Hf 5d": 56, "Pd 4d": 20, "Al 3p": 12, "Bi 6p": 6, "the rest": 6}}, "ground_state": {"method": "r²SCAN", "program": "our DFT code", "energy_above_hull_meV_per_atom": 16, "magnetic_order": "none"}, "run_times": {"this_property": ["Our DFT code, r²SCAN single point with density of states (12 atoms, 5×5×5 k-mesh, 10×10×10 k-mesh for the density of states): 54 s on 16 vCPUs (AMD EPYC)."]}}